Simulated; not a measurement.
{"material": "amorphous Ge₁₆Te₄₂Se₂₉S₁₃", "nominal_atomic_percent": {"Ge": 16.0, "S": 13.0, "Se": 29.0, "Te": 42.0}, "how_its_cells_were_made": "A learned potential (a NEP) cooled 6 melts of about 100 atoms (starting temperature 1200 K) at 0.7 K/ps, under 0.3 GPa, and another, PET-MAD, annealed them. VASP, in r²SCAN+rVV10 without spin, then relaxed each glass's atoms and volume at 0 K. The melts were cooled under a load, which was chosen to bring six trial glasses near their measured densities. So fast a quench leaves more disorder than a real glass has, and the composition may really crystallise or unmix.", "cells": 6, "density": {"method": "The volume that VASP's r²SCAN+rVV10 gave after the learned potential's quench.", "known_error": "It was about 4% under the measured density in 32 chalcogenide glasses and films.", "g_per_cm3": 4.7}, "thermal_conductivity": {"method": "Calculated by the harmonic theory of Allen and Feldman, in r²SCAN+rVV10 without spin, by our plane-wave PAW DFT code. That relaxed each cell's atoms again at its volume, to 0.003 eV/Å, and found its force constants by perturbation theory, at 300 eV and Γ. They were interpolated to 4×4×4 wavevectors, with the long-ranged forces of the Born charges. Those forces are left out in cells 1, 4, 5 and 6, and the levels there are smeared by 0.05 eV. A mode's diffusivity sums its couplings to the others by the heat flux, and we gave that sum's delta function a Gaussian's standard deviation of 0.33 to 0.35 meV, which is four spacings of the lower half of the modes. The modes have Bose–Einstein statistics, and the structure is frozen at every temperature. Anharmonicity, the long free paths of sound waves, any electrons' heat and a film's interfaces are left out.", "known_error": "It usually reads low, and it failed its check on changes. For about 35 chalcogenide glasses and films at room temperature, it gave a median of about 0.75 of the measured value, and 0.6 to 1.15 for eight in ten. Most bulk selenides read about 0.7, as did Ge₂Sb₂Te₅, the best-measured film, while one laboratory's films and two Te-rich glasses mostly read high. It followed the changes among bulk Ge–Ga–Se glasses, but among like tellurides it did worse than assuming none. Other temperatures are unchecked, and many such glasses soften or crystallise below 600 K.", "numerical_tests": "In tests on about ten chalcogenide cells, another k-point moved the value at 300 K by up to 4%, and the recommended 500 eV by about 1% at most. Leaving out the Born charges' forces lowered it by 2 to 6%. VASP's force constants, with our own sum, gave 7% more in one cell. Twice the atoms moved GeSe₂'s by −1 ± 3%.", "cautions": ["Some of these results are doubtful; see the notes after them."], "at_300_k_w_per_m_k": 0.124, "its_standard_error_over_the_cells": 0.002, "by_cell_at_300_k_w_per_m_k": {"1": 0.127, "2": 0.118, "3": 0.128, "4": 0.126, "5": 0.122, "6": 0.126}, "thermal_diffusivity_at_300_k_mm2_per_s": 0.103, "by_temperature_w_per_m_k": {"100 K": 0.117, "150 K": 0.121, "200 K": 0.123, "250 K": 0.124, "300 K": 0.124, "400 K": 0.125, "500 K": 0.125, "600 K": 0.125}, "notes_on_the_results": {"cautions": ["In cell 4, some interpolated modes away from Γ are imaginary, and are left out.", "Cell 1: Its response to a field was very uneven, or off by over 10% by the program's estimate, so it was run again without the field."]}}, "minimum_thermal_conductivity": {"method": "Cahill and Pohl's formula, for comparison, with the speeds of sound from Voigt's averages of VASP's r²SCAN+rVV10 elastic constants. For those a learned potential proposed how the ions follow a strain.", "known_error": "It reads high. For about 35 chalcogenides, the value at 300 K was a median 1.3 times the measured one, and 1.1 to 2.1 for eight in ten. Such cells' Young's moduli average about 14% under the measured ones, so the speeds are probably a little low.", "longitudinal_and_transverse_speeds_km_per_s": [2.22, 1.22], "at_300_k_w_per_m_k": 0.25, "at_high_temperature_w_per_m_k": 0.25}, "thermodynamics": {"method": "Our harmonic sums over the same r²SCAN+rVV10 modes of our DFT code, at constant volume.", "known_error": "They weren't checked against measurements. They leave out anharmonicity, expansion, the glass transition and the configurational entropy.", "heat_capacity_j_per_g_k": {"100 K": 0.194, "150 K": 0.226, "200 K": 0.242, "250 K": 0.251, "300 K": 0.257, "400 K": 0.262, "500 K": 0.265, "600 K": 0.267}, "vibrational_entropy_at_300_k_j_per_k_and_mole_of_atoms": 43.7, "zero_point_energy_mev_per_atom": 25.5}, "vibrations": {"method": "Our sums over the same harmonic r²SCAN+rVV10 modes and Allen–Feldman diffusivities of our DFT code, with the cells pooled. A participation ratio is 1 where all atoms share a mode's energy equally.", "known_error": "They weren't checked against measurements. In four cells of various glasses, VASP's wavenumbers agreed within about 5 cm⁻¹ (root mean square). So small a cell describes the lowest band poorly, and overstates a localised mode's participation ratio.", "columns": ["per cent of the modes", "their mean diffusivity in mm²/s", "per cent of the conductivity at 300 K", "their mean participation ratio at Γ", "per cent of the infrared intensity at Γ, by the Born charges of cells 2 and 3"], "by_wavenumber_per_cm": {"0 to 50": [20.5, 0.263, 55.0, 0.4, 4.3], "50 to 100": [28.0, 0.123, 34.9, 0.37, 12.5], "100 to 150": [14.7, 0.044, 6.4, 0.21, 11.9], "150 to 200": [12.6, 0.019, 2.3, 0.11, 9.1], "200 to 250": [7.8, 0.007, 0.5, 0.07, 9.4], "250 to 300": [7.4, 0.009, 0.6, 0.07, 18.1], "300 to 350": [3.1, 0.004, 0.1, 0.05, 10.0], "350 to 400": [4.9, 0.007, 0.3, 0.05, 22.5], "400 to 450": [0.9, 0.001, 0.0, 0.03, 2.1]}}, "run_times": ["r²SCAN+rVV10 relaxation, perturbation theory with a field and Allen–Feldman sums in our DFT code, 3 runs (100 atoms): 1,056 to 1,174 s each on 16 vCPUs (AMD EPYC).", "r²SCAN+rVV10 relaxation, perturbation theory and Allen–Feldman sums in our DFT code, 4 runs (100 atoms): 874 to 1,655 s each on 16 vCPUs (AMD EPYC)."]}